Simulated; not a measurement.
{"formula": "Cs4Mg3H10", "space_group": "Cmce", "property": "orbital make-up of the electronic states", "method": {"name": "r²SCAN, with Löwdin's projections of the states", "program": "our DFT code", "known_error": "In our tests on 61 crystals, our DFT code and VASP agreed within 0.05 eV on a centre and 1 point on a share nine times in ten, but another choice of orbitals often changes a share by 10 to 60% of itself, and typically moves a centre by 0.1 eV, or by 0.3 for an early metal's d and 0.7 for a metal's p."}, "notes": ["Our DFT code projects the states on free atoms' orbitals, made orthogonal by Löwdin's method, and our own script averages over energy, so counts and shares are approximate.", "A shell's centre is the mean energy of the middle 80% of its filled states, over all its element's atoms, and its marks are the means around their 10% and 90% points. Its count includes its share of the bonds, so a formally empty shell has one too.", "Energies are from the valence-band top, and states are counted down to −12 eV, or −17 for Cs 5p. A shell may have gaps between its marks, so its centre is a mean and needn't be a level. Weight in a distant band can pull a mark far out, and the centre too.", "The shares of the highest filled and the lowest empty state are means over any states that are degenerate with them. Those within 0.3 eV can differ, since a flatter band nearby can outweigh that state.", "The empty d shell of Cs isn't projected on, so the other atoms' shares take in part of that weight.", "These states are calculated without spin–orbit coupling, which would split Cs 5p.", "The remaining notes are on the crystal's structure and ground state.", "The measured crystal that matches it was made under high pressure, and may be only metastable at normal pressure.", "The gap in r²SCAN is typically 20 to 30% too narrow, by our tests."], "caution": "Some of these results are doubtful; see the notes after them.", "structure": {"cell": {"a": 6.236, "b": 14.729, "c": 13.708}, "sites": [["Cs", "8f", 0, 0.0464, 0.3609], ["Cs", "8f", 0, 0.2459, 0.1056], ["Mg", "4a", 0, 0, 0], ["Mg", "8f", 0, 0.1168, 0.8441], ["H", "8e", 0.25, 0.3918, 0.25], ["H", "8f", 0, 0.0235, 0.1416], ["H", "8f", 0, 0.2448, 0.8535], ["H", "16g", 0.2056, 0.0945, 0.9603]], "relaxed_in": "r²SCAN", "starting_structure": "a calculated one from the Materials Project"}, "values": {"filled_shells": {"Cs 5p": {"electrons_per_atom": 6.0, "centre_eV": -7.81, "lower_mark_eV": -8.2, "upper_mark_eV": -7.3}, "H 1s": {"electrons_per_atom": 1.7, "centre_eV": -1.34, "lower_mark_eV": -3.6, "upper_mark_eV": -0.3}}, "shares_within_0.3_eV_of_the_valence_band_top_percent": {"H 1s": 94, "the rest": 6}, "shares_within_0.3_eV_of_the_conduction_band_bottom_percent": {"H 1s": 3, "the rest": 97}, "shares_of_the_highest_filled_state_percent": {"H 1s": 92, "the rest": 8}, "shares_of_the_lowest_empty_state_percent": {"the rest": 100}}, "ground_state": {"method": "r²SCAN", "program": "our DFT code", "energy_above_hull_meV_per_atom": 0, "magnetic_order": "none"}, "notes_on_the_results": {"notes": ["The highest energy at which Cs 5p holds most of the states is −7.38 eV, and the next band begins 2.70 eV above that.", "The rest of the states lies in shells that aren't named, such as most elements' outer s, or in no orbital, as between the atoms. At the conduction-band bottom it is so large that the named shells are a poor description. Most metals' empty p shells aren't projected on, so their neighbours' counts and shares take in part of that weight."]}, "run_times": {"this_property": ["Our DFT code, r²SCAN single point with density of states (34 atoms, 75 k-points, 400-point k-mesh for the density of states): 49 s on 16 vCPUs (AMD EPYC)."]}}